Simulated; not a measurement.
{"defect": "O in place of N", "place": "3.6 Å into the GaN from interface 2, the N face, (000-1), of GaN under SiO₂", "stack": "SiO₂ on the polar faces of GaN", "series": ["O on the N site of GaN in a stack of SiO₂ on the polar faces of GaN, by its depth at interface 2, the N face, (000-1), of GaN under SiO₂"], "model": "The clean cell has 266 atoms and is 11.5 × 11.5 Å in the plane. It repeats 12 Å of GaN and 13 Å of amorphous SiO₂, with no vacuum. In the plane the GaN has r²SCAN's lattice constant (a = 3.184 Å). The film is one small, fully bonded network of about 2.3 g/cm³, which stands in for the glass. Interface 1 has 12 Ga–O bonds to the film. Interface 2 has seven N–Si and four N–Ga bonds to the film, with four Ga atoms in the film beside it. Both faces' bonding was chosen by counting electrons, to fill every bond and to offset the crystal's polarisation. The cell has one threefold Ga atom and three threefold O atoms. The cell is one of 48 networks that were annealed by switching bonds under a model of springs, with six H atoms on chosen sorts of site. The learned potential PET-MAD relaxed the lowest, and r²SCAN chose among eight for a low energy, a clean gap, a small field in the channel and a usual density. The cell was aged until 47 anneals and pushes with PET-MAD proposed nothing that r²SCAN put 0.01 eV lower. r²SCAN then relaxed its atoms and its period. A real interface has many local structures, and this is only one.", "method": "Plane-wave PAW DFT in our DFT code, with waves that fade out about a cutoff of 510 eV and end at 561, the one k-point (¼, ¼, ¼) and 0.01 eV of Gaussian smearing. The meta-GGA r²SCAN and the screened hybrid HSE06 each relaxed all the atoms, at a fixed lattice. The learned potential PET-MAD, which knows no charge, relaxed 52 starts near this site and proposed 14 forms. Rough neutral single points, and then the relaxed states' orbitals, suggested which charges could be stable with the Fermi level between about -0.3 and 3.5 eV on HSE06's scale below. No charge past ±4 was tried, nor past ±2 in a cell that differs from the clean one only by an O atom or an added H. r²SCAN relaxed the likeliest forms, and some that were built by rule, with the charge +3, +1 or 0. In each charge that it held, it also relaxed any new form among the lowest two that another learned potential found from those forms and 32 or more distortions. That search had two rounds, whose starts and forms are counted together, repeats included. The second had more and other distortions, and handed up to twice as many forms to r²SCAN. HSE06 relaxed the lowest of them and further starts, with the charge +1, 0 or −1. Each charge's lowest state was then solved again, in every functional, with a free spin and a search for lower electronic states. A charge counts only if it stays at the defect. Its periodic images are removed by this study's own solution of Komsa and Pasquarello's model, with a Gaussian charge and a fitted dipole between layers of calculated permittivity, lined up at the far atoms. As a check, HSE06 relaxed each state again in a cell of twice the area, without that search. A layer's band edges are calculated apart, in the same functional on a k-mesh, and lined up by the potential at its inner atoms. They are the bulk material's, and lack a thin layer's confinement, though a monolayer's are those of the lone sheet. A crystal's have r²SCAN's shift from spin–orbit coupling, which nothing else has, and a glass's lie in the tails of its bands. No energy has vibrations or temperature.", "known_errors": "Against 10 measured levels of dangling bonds at Si and SiC under SiO₂, HSE06 was 0.58 eV off on average (28% of the gap). That failed our check, as it did no better between like cases than predicting no change. On Si its +1/0 levels were on average 0.31 eV too low (28%), and its 0/−1 levels 0.13 eV too high (12%). On SiC those of a C adatom over a second-layer C, which may not be the measured centre, were 2.01 eV too high (62%). On the hollow site, which was tried afterwards, its +1/0 level was 0.43 eV too low (13%), and its 0/−1 level 0.92 eV too high (28%). Against 46 measured levels of main-group defects in bulk crystals, placed in the middle of such stacks' channels, HSE06 gave a value for 43, and was 0.13 eV off on average (7% of the gap). That missed our marks, but beat predicting no change between like cases. Against 24 measured levels of transition metals placed likewise, HSE06 was 0.18 eV off on average (13% of the gap). That passed our check. Against 9 measured levels in insulators, which are less surely assigned, HSE06 gave a value for 7, and was 0.54 eV off on average (8% of the insulator's calculated gap), mostly too low. That missed our marks, but beat predicting no change between like cases. Against 36 measured valence offsets at insulators, HSE06 was 0.73 eV off on average (36% of their size), mostly too low. That missed our marks, but beat predicting no change between like cases. HSE06's isotropic hyperfine couplings were a median of 22% from 9 measured ones. That missed our marks, but beat predicting no change between like cases. This stack's HSE06 barrier for holes from GaN into amorphous SiO₂, at its (0001) face, is 1.16 eV (53%) under the median of 4 laboratories' measurements, which span 1.4 eV. This stack's HSE06 barrier for holes from GaN into amorphous SiO₂, at its (000-1) face, is 1.60 eV (60%) under the median of 2 laboratories' measurements, which span 1.1 eV. This stack's HSE06 barrier for electrons from GaN into amorphous SiO₂, at its (0001) face, is 0.31 eV (11%) over one laboratory's measurement. This stack's HSE06 barrier for electrons from GaN into amorphous SiO₂, at its (000-1) face, is 1.10 eV (52%) over one laboratory's measurement. A 4×4 k-mesh moved r²SCAN's formation energies of seven defects by up to 0.03 eV (about 1%) in a stack on Si that is 12 Å wide, and a Si vacancy's by 0.18 eV (about 5%) in one of 11 Å. The search for forms had one round unless the method says two, and it can miss a lower one, above all in a glass. After one round, a harder search put some charge over 0.1 eV lower in r²SCAN in 18 of 70 random defects, by 0.55 eV on average (19% of those formation energies) and up to 1.3. After two, a third round did so in 8 of 50 others, by 0.47 eV on average (23% of those formation energies) and up to 1.0. A state with fewer than two unpaired electrons had our DFT code's light search for lower electronic states, and its standard one lowered none of 180 such states. In 139 defects, VASP's r²SCAN levels on the same structures differed by 0.02 eV on average (0.8% of the first layer's HSE06 gap).", "notes": ["At a level outside the gap of GaN, one of the two charges would in time give its carrier to those bands. It stays at the defect here, since this thin cell's gap is wider or its own atoms hold it."], "conventions": "Edges, levels and orbitals count from each functional's own valence edge of GaN, where that layer comes nearest to the defect. A formation energy has the Fermi level there, and exchanges atoms with O₂ molecules and N₂ molecules. Atoms keep their numbers in the clean stack. The near atoms' places count from the defect's centre, with z across the layers. Each is at its periodic image nearest that, so a bond may cross the cell's edge. An IAO charge is an atom's charge in our DFT code's intrinsic atomic orbitals. A distortion includes any shift of whole layers against each other, which so small a cell can exaggerate.", "the_site_in_the_clean_stack_in_HSE06": {"atoms": [{"atom": "N39", "bonds_angstrom": ["Ga 1.947", "Ga 1.961", "Ga 1.962", "Ga 1.999"], "bond_angles_degrees": [106.9, 107.5, 107.9, 111.1, 111.3, 111.9], "iao_charge": -0.85}]}, "band_edges_eV": {"HSE06": {"GaN": {"valence": 0.0, "conduction": 3.21}, "amorphous SiO₂": {"valence": -1.07, "conduction": 6.4}}, "HISS": {"GaN": {"valence": 0.0, "conduction": 4.06}, "amorphous SiO₂": {"valence": -1.3, "conduction": 7.25}}, "TASK": {"GaN": {"valence": 0.0, "conduction": 3.11}, "amorphous SiO₂": {"valence": -0.91, "conduction": 7.59}}, "r²SCAN": {"GaN": {"valence": 0.0, "conduction": 2.36}, "amorphous SiO₂": {"valence": -0.76, "conduction": 5.6}}, "G₀W₀ from HSE06, in the bulk crystal, on HSE06's scale, with no like correction to the defect's levels": {"known_error": "G₀W₀'s edges aren't shown to be better than the hybrids'. It has no vertex terms or vibrations, its gap of Si is 1.41 eV, or 26% over the 1.12 measured at room temperature, and a start from r²SCAN made seven crystals' gaps 6 to 15% narrower.", "GaN": {"valence": -0.8, "conduction": 3.11}}}, "lowest held charges as the Fermi level rises through the gap of GaN": {"HSE06": ["+1"], "HISS": ["+1", "−1"], "TASK": ["+1"], "r²SCAN": ["+1"]}, "charge_transition_levels": [{"charges": "+1/0", "eV": {"HSE06": 3.56, "HISS": 4.1, "TASK": 3.27}, "against GaN": {"over the conduction edge": ["HSE06", "HISS", "TASK"]}, "in_HSE06": {"both_charges_can_be_the_lowest": false, "mass_weighted_distortion_angstrom_root_u": 3.1, "note": "The two charges differ in their bonds, so the distortion and any relaxation energy include that rebonding, which may have a barrier.", "from the edges of GaN, eV": {"over_valence": 3.56, "under_conduction": -0.35}, "from the edges of amorphous SiO₂, eV": {"over_valence": 4.63, "under_conduction": 2.84}, "at the fixed atoms of charge 0": {"vertical_level_eV": 2.41, "relaxation_energy_eV": 1.15}, "eV in a cell of twice the area": 3.53}}, {"charges": "+1/−1", "eV": {"HSE06": 3.52, "HISS": 4.04, "TASK": 3.22}, "against GaN": {"over the conduction edge": ["HSE06", "TASK"], "in the gap": ["HISS"]}, "in_HSE06": {"both_charges_can_be_the_lowest": true, "mass_weighted_distortion_angstrom_root_u": 6.2, "note": "The two charges differ in their bonds, so the distortion and any relaxation energy include that rebonding, which may have a barrier.", "from the edges of GaN, eV": {"over_valence": 3.52, "under_conduction": -0.31}, "from the edges of amorphous SiO₂, eV": {"over_valence": 4.59, "under_conduction": 2.88}, "eV in a cell of twice the area": 3.53}}, {"charges": "0/−1", "eV": {"HSE06": 3.49, "HISS": 3.98, "TASK": 3.17}, "against GaN": {"over the conduction edge": ["HSE06", "TASK"], "in the gap": ["HISS"]}, "in_HSE06": {"both_charges_can_be_the_lowest": false, "mass_weighted_distortion_angstrom_root_u": 4.0, "from the edges of GaN, eV": {"over_valence": 3.49, "under_conduction": -0.28}, "from the edges of amorphous SiO₂, eV": {"over_valence": 4.56, "under_conduction": 2.92}, "at the fixed atoms of charge −1": {"vertical_level_eV": 2.27, "relaxation_energy_eV": 1.22}, "eV in a cell of twice the area": 3.54}}], "U = E(q+1) + E(q−1) − 2E(q), in eV, by q": {"0": {"HSE06": -0.07, "HISS": -0.13, "TASK": -0.09}}, "charge_states": [{"charge": "+1", "formation_energy_eV": {"HSE06": -4.01, "HISS": -4.44, "r²SCAN": -3.48}, "in_HSE06": {"net_spin_moment_mu_B": 0, "atoms": [{"atom": "O267", "bonds_angstrom": {"Ga51": 2.011, "Ga56": 2.033, "Ga57": 2.036, "Ga24": 2.185}, "bond_angles_degrees": [107.3, 107.9, 108.3, 110.6, 110.8, 111.8], "iao_charge": -0.71}], "new_bonds_angstrom": {"Ga24–O267": 2.19, "Ga51–O267": 2.01, "Ga56–O267": 2.03, "Ga57–O267": 2.04}, "largest_move_of_a_host_atom_angstrom": {"within 5 Å": 0.17, "beyond": 0.07}, "included_correction_for_periodic_images_eV": 0.09, "near_atoms_angstrom": {"O267": [-0.08, 0.0, -0.39], "Ga56": [1.29, -1.32, 0.32], "Ga57": [0.39, 1.83, 0.36], "Ga51": [-1.89, -0.52, 0.32], "Ga24": [-0.11, 0.04, -2.58], "N71": [1.25, -1.27, 2.26], "N72": [0.37, 1.76, 2.29], "N66": [-1.82, -0.49, 2.25], "Ga84": [-0.06, -0.01, 2.95], "N34": [2.13, 2.26, -0.29], "N42": [3.0, -0.78, -0.36], "N38": [0.8, -3.05, -0.32], "N32": [-0.94, 3.03, -0.3], "N36": [-2.26, -2.26, -0.39], "N37": [-3.14, 0.75, -0.36], "N11": [1.23, -1.31, -2.93], "N12": [0.42, 1.81, -3.01]}}, "change of HSE06's formation energy in a cell of twice the area, eV": 0.02}, {"charge": "0", "formation_energy_eV": {"HSE06": -0.45, "HISS": -0.33}, "in_HSE06": {"net_spin_moment_mu_B": 1, "atoms": [{"atom": "O267", "bonds_angstrom": {"Ga56": 1.905, "Ga57": 1.916, "Ga51": 1.932}, "bond_angles_degrees": [114.5, 116.2, 118.2], "iao_charge": -0.73}, {"atom": "Ga24", "bonds_angstrom": {"N12": 1.955, "N11": 2.005, "N6": 2.006}, "bond_angles_degrees": [108.5, 112.0, 116.0], "iao_charge": 0.64, "iao_charge_in_the_clean_stack": 0.84}], "new_bonds_angstrom": {"Ga51–O267": 1.93, "Ga56–O267": 1.91, "Ga57–O267": 1.92}, "largest_move_of_a_host_atom_angstrom": {"within 5 Å": 0.22, "beyond": 0.2}, "hirshfeld_spins": {"Ga24": 0.32, "N6": 0.1, "O267": 0.09, "N12": 0.07}, "hyperfine_couplings_MHz": [{"atom": "Ga24", "isotope": "Ga-69", "isotropic": 2305.0, "principal_values": [2227.7, 2233.2, 2454.1]}, {"atom": "O267", "isotope": "O-17", "isotropic": -193.9, "principal_values": [-214.8, -183.7, -183.2]}, {"atom": "N6", "isotope": "N-14", "isotropic": 79.3, "principal_values": [74.7, 75.0, 88.2]}, {"atom": "N12", "isotope": "N-14", "isotropic": 36.5, "principal_values": [33.2, 33.4, 43.0]}], "localised_orbitals": [{"eV": 2.73, "spin": "up", "filling": 1.0, "share_on_the_near_atoms": 0.68, "largest_shares": {"Ga24": 0.31, "O267": 0.12, "N6": 0.1, "N12": 0.07}}], "included_correction_for_periodic_images_eV": 0.0, "near_atoms_angstrom": {"O267": [0.0, 0.0, 0.0], "Ga56": [1.32, -1.32, 0.39], "Ga57": [0.4, 1.83, 0.41], "Ga51": [-1.84, -0.51, 0.32], "Ga24": [-0.22, 0.05, -2.58], "Ga84": [-0.05, -0.01, 2.94], "N71": [1.28, -1.29, 2.33], "N66": [-1.82, -0.49, 2.28], "N72": [0.39, 1.79, 2.35], "N34": [2.14, 2.27, -0.28], "N42": [3.02, -0.78, -0.35], "N38": [0.82, -3.04, -0.31], "N32": [-0.92, 3.03, -0.29], "N36": [-2.26, -2.26, -0.39], "N37": [-3.13, 0.75, -0.35], "N11": [1.23, -1.29, -2.97], "N12": [0.43, 1.82, -3.09], "N6": [-1.98, -0.5, -3.37]}}, "change of HSE06's formation energy in a cell of twice the area, eV": -0.01}, {"charge": "−1", "formation_energy_eV": {"HSE06": 3.04, "HISS": 3.65}, "in_HSE06": {"net_spin_moment_mu_B": 0, "atoms": [{"atom": "O267", "bonds_angstrom": {"Ga56": 1.855, "Ga57": 1.863, "Ga51": 1.939}, "bond_angles_degrees": [114.5, 116.9, 128.6], "iao_charge": -0.76}], "new_bonds_angstrom": {"Ga51–O267": 1.94, "Ga56–O267": 1.85, "Ga57–O267": 1.86}, "largest_move_of_a_host_atom_angstrom": {"within 5 Å": 0.32, "beyond": 0.29}, "localised_orbitals": [{"eV": 2.55, "spin": "both", "filling": 1.0, "share_on_the_near_atoms": 0.67, "largest_shares": {"Ga24": 0.31, "O267": 0.11, "N6": 0.09, "Ga51": 0.09}}], "included_correction_for_periodic_images_eV": 0.06, "near_atoms_angstrom": {"O267": [0.14, 0.04, 0.33], "Ga51": [-1.72, -0.46, 0.09], "Ga56": [1.37, -1.34, 0.44], "Ga57": [0.43, 1.87, 0.46], "Ga24": [-0.34, 0.0, -2.39], "Ga84": [-0.05, -0.01, 2.86], "N66": [-1.82, -0.49, 2.21], "N71": [1.33, -1.32, 2.38], "N72": [0.4, 1.84, 2.4], "N34": [2.15, 2.29, -0.27], "N42": [3.04, -0.78, -0.33], "N38": [0.83, -3.04, -0.3], "N32": [-0.92, 3.03, -0.27], "N36": [-2.27, -2.28, -0.4], "N37": [-3.17, 0.77, -0.35], "N11": [1.21, -1.28, -2.95], "N12": [0.4, 1.78, -3.05]}}, "change of HSE06's formation energy in a cell of twice the area, eV": 0.04}], "to_add_to_HSE06's_formation_energies_eV": {"with N from GaN that is in equilibrium with the element Ga": -1.12, "with O from amorphous SiO₂ that is in equilibrium with the element Si": 4.29}, "charges_tried_and_not_held": {"r²SCAN": {"+3": "a hole lay in the stack's own filled states, wholly or in part", "0": "an electron lay in the stack's own empty states, wholly or in part"}}, "agreement_of_the_functionals": {"formation_energies_of_one_sign": "3 of 3"}, "run_times": ["r²SCAN relaxation in our DFT code (266 atoms): 59 s on 16 vCPUs (AMD EPYC).", "search of the defect's forms with the learned potential PET-MAD, 2 runs (266 atoms): 189 to 204 s each on 16 vCPUs (AMD EPYC, Intel Xeon).", "r²SCAN single point with a search for lower states in our DFT code (266 atoms): 203 s on 16 vCPUs (AMD EPYC).", "r²SCAN rough single points on the proposed forms in our DFT code, 4 runs (266 atoms): 123 to 181 s each on 16 vCPUs (AMD EPYC 9755).", "r²SCAN relaxation in our DFT code, 8 runs (266 atoms): 11 to 19 s each on one H100.", "relaxations with a learned potential, and not DFT, 2 runs (266 atoms): 7 to 12 s each on one shared H100.", "r²SCAN single point with a search for lower states in our DFT code (266 atoms): 15 s on one H100.", "HSE06 relaxation in our DFT code (266 atoms): 371 s on 16 vCPUs (AMD EPYC).", "HSE06 single point with a search for lower states in our DFT code (266 atoms): 41 s on one H200.", "HSE06 relaxation in our DFT code, 9 runs (266 to 532 atoms): 14 to 69 s each on one H100.", "HSE06 single point with a search for lower states in our DFT code, 5 runs (266 atoms): 41 to 67 s each on one H100.", "HISS single point with a search for lower states in our DFT code, 3 runs (266 atoms): 55 to 80 s each on one H100.", "HISS single point with a search for lower states in our DFT code (266 atoms): 93 s on one H200.", "TASK single point with a search for lower states in our DFT code, 3 runs (266 atoms): 13 to 16 s each on one H100.", "TASK single point with a search for lower states in our DFT code (266 atoms): 142 s on 16 vCPUs (AMD EPYC).", "HSE06 relaxation in our DFT code (532 atoms): 36 s on one H200."]}